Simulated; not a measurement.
{"formula": "Ag6MnF12", "space_group": "R-3", "property": "orbital make-up of the electronic states", "method": {"name": "r²SCAN+U (U = 1.7 eV on Mn), with Löwdin's projections of the states", "program": "our DFT code", "known_error": "In our tests on eleven compounds of Cr to Ni, VASP's U, which acts on other orbitals than our DFT code's, gave the d states 1 to 9 points more of the valence edge, in one made the lowest empty state another band's, and moved the d states' centre up by up to 0.4 eV and the anion's p down by up to 0.6 in the five where those were compared, while another choice of orbitals often changes a share by 10 to 60% of itself."}, "notes": ["Our DFT code projects the states on free atoms' orbitals, made orthogonal by Löwdin's method, and our own script averages over energy, so counts and shares are approximate.", "A shell's centre is the mean energy of the middle 80% of its filled states, over all its element's atoms, and its marks are the means around their 10% and 90% points. Its count includes its share of the bonds, so a formally empty shell has one too.", "What a shell has below the lowest energy that is counted, as in the 2s bands of N, O and F, is left out, so its count can be short.", "Energies are from the Fermi level, and states are counted down to −12 eV. A shell may have gaps between its marks, so its centre is a mean and needn't be a level. Weight in a distant band can pull a mark far out, and the centre too.", "The U lowers the filled states of the shell that it acts on and raises the empty ones, so these figures depend on its size.", "Densities of states are of both spins, and are converged to about 5%, except beside narrow peaks and in dips. Those at the Fermi level are averaged over about 0.1 eV, so beside a steep edge they take in its tail.", "The rest of the states lies in shells that aren't named, such as most elements' outer s, or in no orbital, as between the atoms. Most metals' empty p shells aren't projected on, so their neighbours' counts and shares take in part of that weight.", "The remaining notes are on the crystal's structure and ground state.", "r²SCAN+U can choose the wrong magnetic order, or give one to a crystal that really has none."], "caution": "The crystal's structure or ground state is in some doubt; see the notes after the results.", "values": {"filled_shells": {"Ag 4d": {"electrons_per_atom": 9.7, "centre_eV": -1.77, "lower_mark_eV": -4.1, "upper_mark_eV": -0.7}, "Mn 3d": {"electrons_per_atom": 4.6, "centre_eV": -5.6, "lower_mark_eV": -7.0, "upper_mark_eV": -2.7}, "F 2p": {"electrons_per_atom": 5.6, "centre_eV": -4.42, "lower_mark_eV": -6.0, "upper_mark_eV": -2.1}}, "states_at_the_fermi_level_per_eV_per_atom": 0.4, "mean_states_per_eV_per_atom_in_ranges_from_the_fermi_level": {"−1.5 to 0 eV": 0.84, "−0.3 to 0 eV": 0.4, "0 to 0.3 eV": 0.35, "0 to 1.5 eV": 0.14}, "shares_at_the_fermi_level_percent": {"Ag 4d": 67, "F 2p": 28, "Mn 3d": 2, "the rest": 4}, "states_at_the_fermi_level_per_eV_per_atom_of_its_element": {"Ag 4d": 0.84, "Mn 3d": 0.12, "F 2p": 0.18}}, "structure": {"cell": {"a": 10.016, "c": 9.534}, "sites": [["Ag", "18f", 0.0436, 0.2476, 0.6531], ["Mn", "3a", 0, 0, 0], ["F", "18f", 0.0224, 0.2342, 0.4001], ["F", "18f", 0.0562, 0.1707, 0.8917]], "relaxed_in": "r²SCAN+U (U = 1.7 eV on Mn)", "starting_structure": "a calculated one from the Alexandria database"}, "ground_state": {"method": "r²SCAN+U", "program": "our DFT code", "energy_above_hull_meV_per_atom": 7, "magnetic_order": "ferromagnetic"}, "notes_on_the_results": {"notes": ["Within 1.5 eV of the Fermi level the density of states, per eV and atom and averaged over about 0.1 eV, is highest (2.11) at the lower end of that range. Unaveraged, it is under 0.002, as in a gap or a very light band, from about +0.33 to +1.13 eV.", "The remaining notes are on the crystal's structure and ground state.", "The electrons with a U may settle in several states, and this is the lowest that a search found in this cell.", "The ground state's Fermi level lies about 0.3 eV below a gap of about 0.9 eV, with 2 holes between them for every 19 atoms.", "The crystal comes out as a metal with its U, which suits insulators: a U favours moments, and an order of charges or orbitals that would open a gap can be missed."]}, "run_times": {"this_property": ["Our DFT code, r²SCAN+U single point with density of states (19 atoms, 6×6×6 k-mesh, 10×10×10 k-mesh for the density of states, spin-polarised): 81 s on 16 vCPUs (AMD EPYC)."]}}